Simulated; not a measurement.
{"formula": "Na2BeSnCl6", "space_group": "R3", "property": "band gap", "method": {"name": "HSE06, without phonons or spin–orbit coupling, but for the values that name the coupling", "program": "dft"}, "notes": ["HSE06's band edges were sought on its k-mesh, at points where the ground state's bands lie at or near their edges, and where its own levels pointed to a narrower gap. So a place that symmetry doesn't fix is usually taken from those bands, and is only rough.", "The change that spin–orbit coupling makes to the gap is from HSE06 made self-consistent with it.", "Coordinates of k are in the reciprocal axes of the conventional cell."], "values": {"band_gap_eV": 4.91, "gap_type": "indirect", "valence_top_at": "near k = (0.02, 0.29, 1.41)", "conduction_bottom_at": "zone-boundary point k = (0, 0, 1.5)", "least_direct_gap_eV": 4.96, "least_direct_gap_at": "zone-boundary point k = (0, 0, 1.5)", "band_gap_with_spin_orbit_eV": 4.86, "least_direct_gap_with_spin_orbit_eV": 4.91}, "structure": {"cell": {"a": 6.632, "c": 19.976}, "sites": [["Na", "3a", 0, 0, 0], ["Na", "3a", 0, 0, 0.4955], ["Be", "3a", 0, 0, 0.2539], ["Sn", "3a", 0, 0, 0.8095], ["Cl", "9b", 0.0085, 0.6757, 0.4114], ["Cl", "9b", 0.0353, 0.3075, 0.254]], "relaxed_in": "r²SCAN+rVV10", "starting_structure": "a calculated one from the Alexandria database"}, "ground_state": {"method": "r²SCAN+rVV10", "program": "dft", "energy_above_hull_meV_per_atom": 71, "band_gap_eV": 4.34, "band_gap_with_spin_orbit_eV": 4.27, "magnetic_order": "none"}, "notes_on_the_results": {"on_the_method": {"known_error": "In our tests on ten ionic halides to which it gave 4 to 6 eV, HSE06 was 1.1 to 2.6 eV narrower than the measured band gap."}}, "run_times": {"this_property": ["HSE06 single point with band energies, 2 runs (10 atoms): 13 s (16 k-points, bands at 3 k-points) and 24 s (25 k-points, bands at 6 k-points) on 16 vCPUs (Intel Xeon).", "HSE06+SOC single point with band energies (10 atoms, 16 k-points, bands at 3 k-points): 2.2 min on 16 vCPUs (Intel Xeon).", "Together these used 46 vCPU-minutes."]}}